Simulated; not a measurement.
{"property": "formation energy and charge levels of a defect in a 2D semiconductor or insulator", "host": "monolayer MoSe₂ (2H)", "formula": "MoSe2", "defect": "an adatom of In", "symbol": "In_ad", "series": ["Adatoms on monolayer MoSe₂, with what is put in changing", "Monolayers with In as an adatom, with the host changing"], "method": "Plane-wave PAW DFT in our DFT code, on a free-standing monolayer that repeats only in its plane, with no symmetry and no vibrations. r²SCAN+rVV10 made 75 rough relaxations in a cell of 48 sites at one k-point, from different sites, remade bonds, random moves and net spins, and from the lowest neutral shapes among 120 relaxations in the learned potential PET-MAD and in another. r²SCAN+rVV10 relaxed the lowest few at each charge in the main cell of 108 sites at Γ, and HSE06, which has no dispersion here, relaxed the lowest few of those, and each charge's shape at the next. r²SCAN+rVV10 also tried HSE06's lowest. rev-vdW-DF2 relaxed only r²SCAN+rVV10's lowest, or failing that HSE06's. Each of these three functionals has its own lattice, which is held. Forces were brought under 0.025 eV/Å. The charges from −2 to +2 were tried. The screened hybrid is a single point on HSE06's structure. It is r²SCAN with a share of exact exchange that follows the sheet's calculated screening, from 6% at short range to 100% at long range. Spin–orbit coupling is only in the values that name it, which are single points with any moment along the normal. Each listed charge's lowest state in the main cell was tested by our DFT code's search for lower electronic states. A charged cell is corrected to a lone defect by our own form of the dielectric-slab correction (after Komsa and others, Phys. Rev. X 4, 031044), with r²SCAN+rVV10's static polarisabilities and the far atoms' potentials.", "lab_check_and_known_error": "This kind missed its lab check for levels, sites and ionisation energies, and passed it for the type of doping. The levels were measured by tunnelling in Mo and W dichalcogenides on substrates, while these sheets are free, and are themselves uncertain by 0.1 to 0.35 eV. With spin–orbit shifts added, HSE06's one-electron levels missed 21 measured depths by 0.30 eV on average (14% of the gap, against a mark of 10%), mostly by being shallower, and ordered 87% of clearly different pairs rightly. Its charge transition levels missed 12 by 0.29 eV (15%), the screened hybrid's by 0.27 (14%), and both ordered only 55% rightly. HSE06 had the measured type of doping in 24 of 26 cases, and the site, shape or spin in 10 of 14, some of them measured on thicker crystals, and two hosts' ionisation energies missed by 3% on average. Before doubtful measurements were set aside those were 25 of 29, 10 of 15 and, for three hosts, 6%. No formation energy was checked against a measurement. In r²SCAN+rVV10, and mostly in Mo and W dichalcogenides, a cell about twice as large moved formation energies and levels by 0.02 eV on average (under 1% of the mean energy or gap), though a shallow carrier's can move by 0.2. In that functional VASP repeated 49 formation energies to 0.02 eV on average (0.7% of their mean size), and 99 levels to under 0.01 eV (0.3% of the gap). In 59 cases from across this kind, a search with three times the starts found an HSE06 state that was over 0.1 eV lower (4% of a typical gap) at 10 of 195 charges, by up to 0.85 eV, though at none in a Mo or W dichalcogenide.", "definitions": "A defect counts as named while its guests stay near their sites and no other atom leaves its own by most of a bond. Other defects of the same atoms, such as swaps, weren't searched in full. Charge transition levels are thermodynamic, between the lowest shapes and spins found at each charge, and include the weakly screened energy of charging a sheet in vacuum. Of the band gaps, only the screened hybrid's and G₀W₀'s have that energy too, so a level just beyond another method's edge (a negative depth) can be inside a free sheet's gap. The screened hybrid's depths can be a few tenths of an eV too large, as its gap is mostly wider than G₀W₀'s and lacks spin–orbit coupling. A substrate or a dielectric would narrow the gap, and make donors and acceptors shallower. A carrier spreads over the cell if its mean weight on the outer half of the atoms is over 60% of that on all. A charge that is only such a carrier isn't counted, and a method that doesn't hold a charge has no value for its levels. A defect that is positive at mid-gap acts as a donor, and one that is negative as an acceptor, while a neutral one may still be a deep trap. There two charges are given where a level lies within 0.1 eV, and a neutral defect's spread carrier counts as given up. The screening length is 2π times the in-plane polarisability. One-electron levels are Kohn–Sham eigenvalues above that method's valence band, aligned by the far atoms with no charge correction. They're among the ten bands on either side of the last filled one, less those that spread over the cell. Without spin or spin–orbit coupling each holds two electrons. HSE06's solid reservoirs have r²SCAN+rVV10's cells, which are scaled to its own minimum unless they hold layers, chains or molecules. In a limit that is rich in one of the host's elements, the monolayer sets the other's, and no further compound is considered. A method in which the monolayer is unstable against its elements has no such limits. Heights count from the bent sheet, and nearest atoms are in Å from the defect's middle, with z along the normal. Moments are Hirshfeld's. A small v is a vacancy.", "notes": ["In_ad(-1) has opposed moments in HSE06, which favours them, so it may be a broken-symmetry stand-in for the true spin state. Its largest moment is 0.6 μB there, and 0.0 in r²SCAN+rVV10, where a search found a state only 2 meV lower, probably with moments.", "At the charge +2, r²SCAN+rVV10 didn't hold a further hole at the defect.", "In r²SCAN+rVV10 the level to the charge -2 lies well inside the conduction band, and isn't listed."], "host_values": {"lattice_constants_Å": {"HSE06": [3.281], "r²SCAN+rVV10": [3.304], "rev-vdW-DF2": [3.304]}, "bonds_in_HSE06_Å": {"Mo–Se": [2.51]}, "band_gap_eV": {"HSE06": 1.98, "screened hybrid": 2.44, "r²SCAN+rVV10": 1.57, "rev-vdW-DF2": 1.49, "r²SCAN+rVV10 with spin–orbit coupling": 1.46, "G₀W₀ from r²SCAN, on HSE06's structure": 2.18}, "valence_band_from_the_vacuum_eV": {"HSE06": -5.72, "screened hybrid": -5.99, "r²SCAN+rVV10": -5.58, "rev-vdW-DF2": -5.53, "r²SCAN+rVV10 with spin–orbit coupling": -5.48}, "static_screening_length_in_r²SCAN+rVV10_Å": 49.5, "carriers_trapped_by_the_perfect_sheet": {"about": "In the same cells and methods, the sheet with no defect was searched for a pair of holes or of electrons that traps itself, from joined atoms and broken bonds, and in HSE06 for a single carrier, from a few distortions. A positive depth means that they are lower trapped than in the band, and a negative one that the state is metastable. No barrier to trapping was calculated, and none of this was checked against a measurement.", "states": [{"carriers": "an electron", "structure_in_HSE06": "No bond is made or broken. The largest moment is 0.53 μB, on Mo.", "transition": "(0/-1)", "below_the_conduction_band_eV": {"HSE06": -0.29, "screened hybrid": -0.07}}]}, "formation_energy_eV_per_formula_unit": {"HSE06": -2.31, "r²SCAN+rVV10": -2.05, "rev-vdW-DF2": -1.85}}, "formation_energy_when_neutral_eV": {"from solid In (I4/mmm)": {"HSE06": 1.36, "r²SCAN+rVV10": 1.37, "rev-vdW-DF2": 1.26}}, "energy_released_as_the_free_neutral_atom_joins_the_sheet_eV": {"HSE06": 0.95, "r²SCAN+rVV10": 1.28, "rev-vdW-DF2": 1.17}, "charge_with_the_Fermi_level_at_mid_gap": {"HSE06": "+1", "screened hybrid": "+1", "r²SCAN+rVV10": "+1", "rev-vdW-DF2": "+1"}, "charges_stable_within_the_gap": {"HSE06": [1, 0], "screened hybrid": [1, 0]}, "charge_transition_levels": [{"transition": "(+1/0)", "from_the_vacuum_eV": {"HSE06": -4.34, "screened hybrid": -4.34, "r²SCAN+rVV10": -4.41, "rev-vdW-DF2": -4.44, "r²SCAN+rVV10 with spin–orbit coupling": -4.41}, "above_the_valence_band_eV": {"HSE06": 1.39, "screened hybrid": 1.64, "r²SCAN+rVV10": 1.17, "rev-vdW-DF2": 1.1, "r²SCAN+rVV10 with spin–orbit coupling": 1.07}, "below_the_conduction_band_eV": {"HSE06": 0.59, "screened hybrid": 0.79, "r²SCAN+rVV10": 0.4, "rev-vdW-DF2": 0.4, "r²SCAN+rVV10 with spin–orbit coupling": 0.4}}, {"transition": "(0/-1)", "caution": "Some of these results are doubtful; see the notes after them.", "from_the_vacuum_eV": {"HSE06": -3.49, "screened hybrid": -3.51, "r²SCAN+rVV10": -3.55, "rev-vdW-DF2": -3.75, "r²SCAN+rVV10 with spin–orbit coupling": -3.54}, "above_the_valence_band_eV": {"HSE06": 2.24, "screened hybrid": 2.48, "r²SCAN+rVV10": 2.03, "rev-vdW-DF2": 1.78, "r²SCAN+rVV10 with spin–orbit coupling": 1.94}, "below_the_conduction_band_eV": {"HSE06": -0.26, "screened hybrid": -0.04, "r²SCAN+rVV10": -0.46, "rev-vdW-DF2": -0.29, "r²SCAN+rVV10 with spin–orbit coupling": -0.47}, "notes_on_the_results": {"caution": ["In HSE06 and the screened hybrid the perfect sheet's own level for trapped electrons is deeper than this one or within 0.2 eV of it, so in this step the defect holds them little better, if at all. At the charge -1 the carrier is lower when spread over the cell in r²SCAN+rVV10, where a higher state that holds it is counted."]}}], "agreement_of_the_methods": "HSE06, r²SCAN+rVV10 and rev-vdW-DF2 agree on the sign of the formation energy from the elements, and span 0.11 eV, or 8% of the largest. HSE06, screened hybrid, r²SCAN+rVV10 and rev-vdW-DF2 agree on its charge at mid-gap. From the vacuum, the 4 functionals' (+1/0) levels span 0.10 eV, or 5% of HSE06's gap. From the vacuum, the 4 functionals' (0/-1) levels span 0.26 eV, or 13% of HSE06's gap.", "states": [{"charge": 1, "method": "HSE06", "net_spin_μB": 0, "structure": "One In lies 2.39 Å beyond the sheet's outer plane of atoms, in line with a site of Mo along the normal, with 3 Se at 3.08 Å.", "Bader_charges_e": ["In +0.75"], "one_electron_levels_in_the_gap_eV": {"HSE06": [], "r²SCAN+rVV10 with spin–orbit coupling": []}, "charge_correction_eV": 0.9, "nearest_atoms": ["In 0.00 0.00 4.07", "Se 0.00 1.92 1.68", "Se 1.67 -0.97 1.68", "Se -1.67 -0.97 1.68", "Mo 0.00 0.00 0.05"], "next_states_found": [{"higher_by_eV": {"HSE06": 0.12}, "net_spin_μB": 0, "structure": "One In lies 2.49 Å beyond the sheet's outer plane of atoms, in a hollow, with 3 Se at 3.14 Å."}]}, {"charge": 0, "method": "HSE06", "net_spin_μB": 1, "structure": "One In lies 2.30 Å beyond the sheet's outer plane of atoms, in line with a site of Mo along the normal, with 3 Se at 2.98 (×2) and 3.07 Å.", "largest_moments_μB": ["Mo 0.65", "Mo 0.11", "Mo 0.10", "Mo 0.08"], "Bader_charges_e": ["In +0.67"], "one_electron_levels_in_the_gap_eV": {"HSE06": ["1.24: up, filled, 68% on Mo, 28% on Se", "0.11: down, filled, 73% on Mo, 26% on Se"], "r²SCAN+rVV10 with spin–orbit coupling": ["1.34: filled"]}, "nearest_atoms": ["In 0.00 0.00 3.97", "Se 1.64 -0.87 1.64", "Se -1.64 -0.87 1.64", "Se 0.00 2.09 1.72", "Mo 0.00 0.25 0.03"], "next_states_found": [{"higher_by_eV": {"HSE06": 0.03}, "net_spin_μB": 1, "structure": "One In lies 2.34 Å beyond the sheet's outer plane of atoms, in line with a site of Mo along the normal, with 3 Se at 3.03 Å."}]}, {"charge": -1, "method": "HSE06", "net_spin_μB": 0, "structure": "One In lies 2.24 Å beyond the sheet's outer plane of atoms, in line with a site of Mo along the normal, with 3 Se at 2.93 (×2) and 3.03 Å.", "largest_moments_μB": ["Mo -0.59", "Mo 0.59", "Mo -0.17", "Mo 0.17", "Mo 0.07", "Mo -0.07", "Mo 0.05"], "Bader_charges_e": ["In +0.61"], "one_electron_levels_in_the_gap_eV": {"HSE06": ["0.19: up, filled, 70% on Mo, 30% on Se", "1.39: up, filled, 68% on Mo, 28% on Se", "0.19: down, filled, 70% on Mo, 30% on Se", "1.39: down, filled, 68% on Mo, 28% on Se"], "r²SCAN+rVV10 with spin–orbit coupling": ["0.11 (×2): filled", "1.33 (×2): filled"]}, "charge_correction_eV": 0.65, "nearest_atoms": ["In 0.00 0.00 3.91", "Se -1.63 -0.82 1.61", "Se 1.63 -0.82 1.61", "Se 0.00 2.14 1.76", "Mo 0.00 0.37 0.02"], "next_states_found": [{"higher_by_eV": {"HSE06": 0.09}, "net_spin_μB": 0, "structure": "One In lies 2.28 Å beyond the sheet's outer plane of atoms, in line with a site of Mo along the normal, with 3 Se at 2.93 (×2) and 3.07 Å."}, {"higher_by_eV": {"HSE06": 0.14}, "net_spin_μB": 0, "structure": "One In lies 2.22 Å beyond the sheet's outer plane of atoms, with 3 Se at 2.87, 2.94 and 3.11 Å."}]}], "run_times": ["r²SCAN+rVV10 single point in our DFT code (48 atoms): 16 s on 4 vCPUs (AMD EPYC).", "r²SCAN+rVV10 rough relaxations of the search, up to eight in turn, in our DFT code, 15 runs (49 atoms): 61 to 9,945 s each on 4 vCPUs (AMD EPYC, Intel Xeon).", "relaxations with a learned potential, and not DFT (49 atoms): 2 s on one shared H100.", "relaxations with the learned potential PET-MAD, and not DFT (49 atoms): 68 s on 16 vCPUs (Intel Xeon).", "r²SCAN+rVV10 single point in our DFT code, 5 runs (108 to 109 atoms): 37 to 102 s each on 16 vCPUs (AMD EPYC).", "r²SCAN+rVV10 relaxation in our DFT code, 12 runs (109 atoms): 42 to 2,773 s each on 16 vCPUs (AMD EPYC, AMD EPYC 9755, Intel Xeon).", "HSE06 single point in our DFT code (108 atoms): 18 s on one H200.", "HSE06 relaxation in our DFT code, 6 runs (109 atoms): 13 to 22 s each on one H200.", "r²SCAN+rVV10 rough relaxations of the search, up to eight in turn, in our DFT code (49 atoms): 2,392 s on 16 vCPUs (AMD EPYC).", "HSE06 relaxation in our DFT code, 2 runs (109 atoms): 16 to 28 s each on one H100.", "HSE06 search for a lower electronic state in our DFT code, 3 runs (109 atoms): 52 to 201 s each on one H200.", "r²SCAN+rVV10 search for a lower electronic state in our DFT code, 3 runs (109 atoms): 370 to 1,177 s each on 16 vCPUs (AMD EPYC).", "screened hybrid single point in our DFT code (108 atoms): 23 s on one H200.", "screened hybrid single point with a search for a lower electronic state in our DFT code, 3 runs (109 atoms): 47 to 161 s each on one H200.", "rev-vdW-DF2 single point in our DFT code (108 atoms): 30 s on 16 vCPUs (AMD EPYC).", "rev-vdW-DF2 relaxation with a search for a lower electronic state in our DFT code, 3 runs (109 atoms): 92 to 286 s each on 16 vCPUs (AMD EPYC).", "r²SCAN+rVV10 spin–orbit single point in our DFT code (108 atoms): 14 s on one H200.", "r²SCAN+rVV10 spin–orbit single point with a search for a lower electronic state in our DFT code, 3 runs (109 atoms): 19 to 48 s each on one H200."]}